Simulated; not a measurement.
{"formula": "Pd6Al", "space_group": "R-3m", "property": "orbital make-up of the electronic states", "method": {"name": "r²SCAN, with Löwdin's projections of the states", "program": "our DFT code", "known_error": "In our tests on 61 crystals, our DFT code and VASP agreed within 0.05 eV on a centre and 1 point on a share nine times in ten, but another choice of orbitals often changes a share by 10 to 60% of itself, and typically moves a centre by 0.1 eV, or by 0.3 for an early metal's d and 0.7 for a metal's p."}, "notes": ["Our DFT code projects the states on free atoms' orbitals, made orthogonal by Löwdin's method, and our own script averages over energy, so counts and shares are approximate.", "A shell's centre is the mean energy of the middle 80% of its filled states, over all its element's atoms, and its marks are the means around their 10% and 90% points. Its count includes its share of the bonds, so a formally empty shell has one too.", "Energies are from the Fermi level, and states are counted down to −12 eV, or −17 for Al 3p. A shell may have gaps between its marks, so its centre is a mean and needn't be a level. Weight in a distant band can pull a mark far out, and the centre too.", "Densities of states are of both spins, and are converged to about 5%, except beside narrow peaks and in dips. Those at the Fermi level are averaged over about 0.1 eV, so beside a steep edge they take in its tail.", "The rest of the states lies in shells that aren't named, such as most elements' outer s, or in no orbital, as between the atoms. Most metals' empty p shells aren't projected on, so their neighbours' counts and shares take in part of that weight."], "structure": {"cell": {"a": 4.379, "c": 18.719}, "sites": [["Pd", "6c", 0, 0, 0.1382], ["Pd", "6c", 0, 0, 0.2888], ["Pd", "6c", 0, 0, 0.4301], ["Al", "3a", 0, 0, 0]], "relaxed_in": "r²SCAN", "starting_structure": "a calculated one from the Alexandria database"}, "values": {"filled_shells": {"Pd 4d": {"electrons_per_atom": 9.3, "centre_eV": -2.49, "lower_mark_eV": -4.5, "upper_mark_eV": -0.6}, "Al 3p": {"electrons_per_atom": 1.9, "centre_eV": -3.72, "lower_mark_eV": -5.3, "upper_mark_eV": -1.0}}, "states_at_the_fermi_level_per_eV_per_atom": 0.82, "mean_states_per_eV_per_atom_in_ranges_from_the_fermi_level": {"−1.5 to 0 eV": 1.87, "−0.3 to 0 eV": 1.24, "0 to 0.3 eV": 0.52, "0 to 1.5 eV": 0.34}, "shares_at_the_fermi_level_percent": {"Pd 4d": 85, "Al 3p": 4, "the rest": 11}, "states_at_the_fermi_level_per_eV_per_atom_of_its_element": {"Pd 4d": 0.81, "Al 3p": 0.24}}, "ground_state": {"method": "r²SCAN", "program": "our DFT code", "energy_above_hull_meV_per_atom": 78, "magnetic_order": "none"}, "notes_on_the_results": {"notes": ["Within 1.5 eV of the Fermi level the density of states, per eV and atom and averaged over about 0.1 eV, is highest (3.30) at −0.85 eV. It stays above half of that from −1.43 to −0.58 eV. Within 1.5 eV of the Fermi level it is lowest (0.26) at +0.75 eV."]}, "run_times": {"this_property": ["Our DFT code, r²SCAN single point with density of states (7 atoms, 10×10×10 k-mesh, 18×18×18 k-mesh for the density of states): 12 s on 16 vCPUs (AMD EPYC)."]}}